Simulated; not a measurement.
{"formula": "Ba2Pd(PO4)2", "space_group": "C2/m", "property": "surface energy and band edges", "of": {"face": "(2 0 -1)", "termination": "Ba, with O at 0.73 Å beneath it as cut"}, "method": {"name": "r²SCAN on a slab, with HSE06 for the band edges that are marked so", "program": "dft", "known_error": "In our tests on ten faces, ionisation energies were on average 0.4 eV off in HSE06 and 0.8 in r²SCAN, and up to 1.1 and 1.7 too low (MgO), and seven faces' affinities 0.3 and 0.4 eV off on average, and up to 0.9 and 1.2; the surface energy is untested."}, "notes": ["The band edges are the crystal's own, and leave out the face's states in the gap.", "The cut breaks 14.5 Ba–O (2.63 to 2.90 Å) bonds per nm², for the two new faces together.", "The slab is bare and stoichiometric. A learned potential (PET-OMat) chose its cut and starting positions, from which r²SCAN relaxed it, with its middle held. A reconstruction may have been missed.", "The remaining notes are on the crystal's structure and ground state.", "In our tests on compounds of Rh, Ir, Pd, Pt or Au with oxygen or a halogen, the gap in r²SCAN was typically 30 to 50% narrower than HSE06's, which may itself be too wide."], "structure": {"cell": {"a": 12.248, "b": 5.196, "c": 6.909, "beta": 104.83}, "sites": [["Ba", "4i", 0.3283, 0, 0.2867], ["Pd", "2a", 0, 0, 0], ["P", "4i", 0.3644, 0, 0.7949], ["O", "4i", 0.2446, 0, 0.6554], ["O", "4i", 0.453, 0, 0.6777], ["O", "8j", 0.1274, 0.2598, 0.0648]], "relaxed_in": "r²SCAN", "starting_structure": "a calculated one, made by putting other elements into a structure from the Materials Project or the Crystallography Open Database and relaxing it with the learned potential PET-OMat", "slab": {"atoms": 52, "thickness_A": 20.5, "surface_cell": {"a": 5.2, "b": 8.39, "gamma": 72.0}}}, "values": {"surface_energy_J_per_m2": 0.57, "ionisation_energy_eV": 4.25, "electron_affinity_eV": 2.33, "ionisation_energy_hse06_eV": 5.29, "electron_affinity_hse06_eV": 1.7, "gap_at_face_eV": 1.75, "filled_surface_states_above_valence_top_eV": 0.18, "tensile_surface_stress_averaged_over_directions_N_per_m": -0.2, "outer_atoms_move_out_from_slab_middle_A": {"Ba": -0.31}}, "ground_state": {"method": "r²SCAN", "program": "dft", "energy_above_hull_meV_per_atom": 6, "magnetic_order": "none"}, "run_times": {"this_property": ["The learned potential PET-OMat, first guess at the structure, which DFT may not use (13 atoms): 17 s on 4 vCPUs (Intel Xeon).", "The learned potential PET-OMat, screening and relaxations of candidate slabs, 3 runs (at most 128 atoms): from 74 s (1 face) to 8.9 min (15 faces) on 16 vCPUs, summing to 13 min.", "r²SCAN relaxation in a fixed cell, 6 runs (cell with vacuum): from 17 s (26 atoms, 16 k-points, 6 steps) to 39 s (65 atoms, 6 k-points, 6 steps) on 16 vCPUs, summing to 2.9 min.", "r²SCAN single point, 7 runs: from 14 s (13 atoms, 4×4×4 k-mesh) to 39 s (39 atoms, 4 k-points, cell with vacuum) on 4 vCPUs, summing to 2.8 min.", "r²SCAN single point, 5 runs (cell with vacuum): from 14 s (39 atoms, 16 k-points) to 49 s (65 atoms, 12 k-points) on 16 vCPUs, summing to 2.1 min.", "r²SCAN single point with band energies, 3 runs (cell with vacuum): from 38 s (39 atoms, 16 k-points, bands at 26 k-points) to 58 s (65 atoms, 12 k-points, bands at 20 k-points) on 16 vCPUs, summing to 2.3 min.", "r²SCAN single point with band energies, 2 runs (13 atoms, bands at 1 k-point): 11 s (36 k-points) and 12 s (48 k-points) on 4 vCPUs (AMD EPYC).", "HSE06 single point with band energies (13 atoms, 48 k-points, bands at 1 k-point): 17 s on 16 vCPUs (Intel Xeon).", "HSE06 single point, 3 runs (cell with vacuum): from 27 s (26 atoms, 9 k-points) to 60 s (39 atoms, 9 k-points) on 16 vCPUs (AMD EPYC), summing to 2.2 min.", "Together these used 6.2 vCPU-hours.", "These runs were for 3 cuts of its faces together."]}}